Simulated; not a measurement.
{"formula": "CsRh(HF2)F4", "space_group": "P-1", "property": "Bader charges", "method": {"name": "r²SCAN, with Bader's analysis of the density", "program": "our DFT code", "known_error": "In our tests on over 100 crystals, our DFT code's and VASP's mean charges of an element differed by 0.01 e in the median, and by about 0.3 e at most, in perchlorates, where our DFT code's match a calculation with all the electrons."}, "notes": ["Sites are numbered by element in the order of the structure's list, and are given only where an element's atoms differ by 0.05 e or more.", "A Bader charge is not an oxidation state: in a salt it's usually smaller, and in an alloy it also counts how the atoms share the space.", "Our own script averages the atoms' charges, and gives any maximum of the density on a bond between two like atoms of a non-metal or metalloid to those atoms.", "The remaining notes are on the crystal's structure and ground state.", "r²SCAN can choose the wrong magnetic order, or give one to a crystal that really has none."], "caution": "The crystal's structure or ground state is in some doubt; see the notes after the results.", "values": {"mean_charges_e": {"Cs": 0.96, "Rh": 2.01, "H": 0.74, "F": -0.62}, "charges_of_unlike_sites_e": {"F1": -0.6, "F2": -0.6, "F3": -0.66}, "mean_basin_volumes_Å3": {"Cs": 36.1, "Rh": 10.6, "H": 0.8, "F": 15.5}}, "structure": {"cell": {"a": 5.226, "b": 5.166, "c": 5.503, "alpha": 88.29, "beta": 97.34, "gamma": 104.75}, "sites": [["Cs", "1a", 0, 0, 0], ["Rh", "1h", 0.5, 0.5, 0.5], ["H", "1f", -0.5, 0, 0.5], ["F", "2i", 0.1561, 0.2908, 0.5438], ["F", "2i", 0.3642, 0.6024, 0.1862], ["F", "2i", 0.4406, 0.8294, 0.6347]], "relaxed_in": "r²SCAN", "starting_structure": "a calculated one from the Alexandria database"}, "ground_state": {"method": "r²SCAN", "program": "our DFT code", "energy_above_hull_meV_per_atom": 15, "magnetic_order": "ferromagnetic", "kind_of_order_is_decided_in_this_method": false}, "notes_on_the_results": {"notes": ["The remaining notes are on the crystal's structure and ground state.", "The crystal's relaxation moved far from the starting structure.", "The magnetic order is undecided, since the lowest states are too close to rank with confidence.", "The gap depends on the order: in r²SCAN and on the same k-points, another state, with opposed spins and no net moment, has a gap that is 0.09 eV wider.", "Without a U, the gap in r²SCAN of a compound with moments on an open d shell can be several times too narrow.", "The ground state leaves out spin–orbit coupling, which is strong on Rh, and can change or remove the moments, and with them the order and any gap."]}, "run_times": {"this_property": ["Our DFT code, r²SCAN single point with Bader charges (9 atoms, 320 k-points, spin-polarised): 21 s on 16 vCPUs (Intel Xeon)."]}}